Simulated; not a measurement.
{"formula": "Li3BaMnN3", "space_group": "R-3", "property": "refractive index and optical absorption", "method": {"name": "r²SCAN by independent particles, moved to HSE06's gap, without excitons, local fields, phonons or spin–orbit coupling", "program": "dft", "known_error": "We have no test on magnets, and in our tests on 54 other crystals with direct gaps over 1.2 eV, it missed the refractive index measured below the gap by 3% on average."}, "notes": ["The onsets share the error of HSE06's gap. In our tests on 44 magnetic insulators of 3d metals, HSE06 missed the measured gap, mostly an edge of absorption, by 0.7 eV on average, and was usually too wide.", "The remaining notes are on the crystal's structure and ground state.", "r²SCAN can choose the wrong magnetic order, or give one to a crystal that really has none."], "caution": "Some of these results are doubtful; see the notes after them.", "structure": {"cell": {"a": 5.95, "c": 19.782}, "sites": [["Li", "18f", 0.0288, 0.3948, 0.3675], ["Ba", "6c", 0, 0, 0.1607], ["Mn", "6c", 0, 0, 0.4288], ["N", "18f", 0.0063, 0.2882, 0.5946]], "relaxed_in": "r²SCAN", "starting_structure": "a calculated one, made by putting other elements into a structure from the Materials Project or the Crystallography Open Database and relaxing it with the learned potential PET-OMat"}, "values": {"refractive_index_at_long_wavelengths": 2.44, "electronic_permittivity": 5.95, "refractive_index_at_589_nm": 2.74, "refractive_index_at_589_nm_by_polarisation": {"across c": 2.86, "along c": 2.48}, "birefringence_at_long_wavelengths": 0.268, "birefringence_at_589_nm": 0.373, "abbe_number": null, "onset_of_direct_absorption_at_1_per_μm_eV": 2.28, "onset_above_band_gap_eV": 0.05, "onset_of_direct_absorption_at_10_per_μm_eV": 2.49, "direct_absorption_at_589_nm_per_μm": 0, "efficiency_of_an_ideal_solar_cell_0.5_μm_thick_by_direct_absorption_percent": 16.3}, "ground_state": {"method": "r²SCAN", "program": "dft", "energy_above_hull_meV_per_atom": 25, "magnetic_order": "antiferromagnetic"}, "notes_on_the_results": {"notes": ["Every transition is moved up by 1.16 eV, which makes the least direct gap 2.28 eV, as in HSE06. The band gap in HSE06 is 2.23 eV, and without phonons nothing is absorbed between the two.", "The transition across r²SCAN's least direct gap is weak: its Kane energy 2|p|²/m is 0.01 eV, as a mean over polarisations. The first transition at that point whose mean Kane energy is 1 eV or more lies 1.89 eV higher.", "Up to 9 eV, the mean ε₂, smoothed by 0.1 eV, has peaks of 3.1 at 2.6 eV, 7.9 at 4.3 eV and 7.1 at 6.6 eV.", "The mean index rises by 0.3065 from 656 to 486 nm, for an Abbe number of 5.7, which doesn't count, since the crystal absorbs at or near those wavelengths.", "Sunlight (AM1.5G) offers 10.1 mA/cm² above the band gap of 2.23 eV, of which a film 500 nm thick on a mirror, with no reflection at its front, absorbs 9.2 by direct transitions. With only the radiative loss of a perfect absorber with that gap, a film's efficiency would be 16.3%. That is as uncertain as the absorption near the edge.", "The shift exceeds the gap that it corrects, so the strength of the absorption near the edge is uncertain. Where that absorption is strong, the index is uncertain too, even at long wavelengths. In a magnet one shift for all transitions is crude, and those within an ion's own shell, which colour many such crystals, are missing.", "The remaining notes are on the crystal's structure and ground state.", "Without a U, the gap in r²SCAN of a compound with moments on an open d shell can be several times too narrow."]}, "run_times": {"this_property": ["HSE06 single point with band energies (32 atoms, 25 k-points, bands at 5 k-points, spin-polarised): 60 s on 16 vCPUs (Intel Xeon 6975P-C).", "r²SCAN single point with independent-particle optics (32 atoms, 100 k-points, 228 bands, k·p interpolation between the k-points, spin-polarised): 97 s on 16 vCPUs (Intel Xeon).", "r²SCAN single point with independent-particle optics (32 atoms, 100 k-points, 1 k-point for the optics, 81 empty bands, spin-polarised): 59 s on 16 vCPUs (Intel Xeon).", "Together these used 58 vCPU-minutes."]}}